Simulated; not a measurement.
{"material": "amorphous SiO₂/largely crystalline HfO₂ with an oxide layer of 50% Ce and 50% Zr", "family": "dipole layers between amorphous silica and largely crystalline hafnia", "design": {"dopant": "Ce", "codopant": "Zr", "share": 50}, "added_cations_1e14_per_cm2": {"Ce": 3.63, "Zr": 3.63}, "method": "Learned potentials made this structure. NEP89 quenched the two films, and PET-MAD relaxed them, and then, with every mass set to 25 u, melted the middle of the stack at 5000 K, held it at 3200 K for 4.5 ps, cooled it to 1400 K in 9 ps and then to 100 K, and relaxed it. r²SCAN at 500 eV (PAW, Γ point, dipole correction) then relaxed it for up to 12 steps, towards 0.12 eV/Å. Atoms tagged 0 stayed where the potentials put them, and those tagged 2 moved as one body. The undoped stacks' and crystalline oxides' values were calculated beforehand in the DFT code, with the same PAW files. A threshold shift is the vacuum step of a blank, which is the same stack with a layer of HfO₂, less this stack's.", "check_against_measurements": "This method missed its check: for six elements, differences between mean shifts were 0.32 V off, where 0.25 was allowed and predicting no change gives 0.44. That supports a large change's direction, and not its size. The other quantities are unchecked. No measured shift was compared for Ce. No measured shift was compared for Zr.", "limits": "There is no silicon channel, gate metal or fixed charge, and the layer was put at the interface by hand. The potentials have no explicit long-range electrostatics. PET-MAD's energies favour large dipoles more than r²SCAN's do, so it probably exaggerates differences between layers. The slab's free faces can set its gap. The melt's height is fixed by an assumed volume for each oxide, which the added thickness mostly repeats.", "note": "This is one small glass. Its step scatters from glass to glass by 0.6 to 1.2 V, depending on the layer, so only the mean of many is a prediction. A state's shares are as the DFT code divides it among the atoms, and another division would give other shares.", "zero_of_the_shifts": "The blank only adds HfO₂ to HfO₂, which should shift nothing, yet its vacuum step lies 0.26 ± 0.05 V from that of the stack with no layer, for an unknown cause. So the zero of these shifts is unsure by about that much, and those from the blank were mostly more negative than the measured ones.", "threshold_shift_of_all_cells_V": {"mean": -0.404, "standard_error": 0.06, "cells": 124, "mean_from_the_stack_with_no_layer": -0.144}, "r2SCAN": {"vacuum_step_hafnia_less_silica_eV": -2.083, "slab_gap_eV": 1.59, "highest_filled_state_shares": {"O": 0.93, "Si": 0.02, "Hf": 0.0, "Zr": 0.01, "Ce": 0.04}, "lowest_empty_state_shares": {"O": 0.04, "Si": 0.0, "Hf": 0.0, "Zr": 0.0, "Ce": 0.96}, "threshold_shift_V": 0.408, "largest_force_left_eV_per_angstrom": 0.078, "dopants": {"Ce": {"effective_coordination_number": 5.23, "oxygen_bond_angstrom": 2.269, "share_of_its_oxygens_on_Si": 0.42, "share_of_its_oxygens_on_Hf": 0.53}, "Zr": {"effective_coordination_number": 5.42, "oxygen_bond_angstrom": 2.093, "share_of_its_oxygens_on_Si": 0.41, "share_of_its_oxygens_on_Hf": 0.45}}, "Si_O_Si_bridges": 40, "oxygens_on_one_Si": 16, "O_O_bonds": 0}, "structure_from_the_learned_potentials": {"cell_angstrom": [10.5, 10.5, 30.0], "elements": "O O O Si O O O Si Si Si O O O O Si O O O O O O O O O O Si Si O O O Si Si O Si O O Si O O O Si Si Si O Si O O Si O O O O O O O O Si O Si O O Si Si O Si O Si Si O Si O O O Hf O O Hf O O Hf O O O Hf O O Hf Hf Hf O O Hf Hf O O O Hf Hf O O O O O O O Hf O Hf Hf Hf O O O O O O O Hf O O Hf O O Hf O Hf O O O Hf Hf O Hf O O O O O O O O Hf Hf O O O Zr O O Ce O O O O Zr O Zr O Zr O Ce Ce O O O O O Ce", "tags": "100111011010110110000010100110101110001000001010011100100010110000110111221221111112122221112211212222122111121212221111221121111111212112222121111111111111111111111111", "positions_angstrom": [[4.688, 7.676, 14.135], [8.244, 7.063, 5.467], [1.873, 1.411, 7.286], [1.81, 3.432, 11.554], [3.258, 0.493, 12.176], [2.224, 6.357, 10.497], [1.326, 9.439, 7.556], [6.894, 5.988, 11.446], [9.902, 2.676, 9.9], [7.905, 9.722, 8.763], [2.768, 6.74, 15.686], [9.821, 8.393, 6.745], [7.254, 10.464, 14.768], [1.8, 2.781, 13.06], [4.308, 3.884, 6.676], [2.728, 2.414, 17.226], [5.579, 3.112, 10.561], [9.495, 9.501, 9.092], [7.973, 9.884, 5.552], [5.726, 4.216, 5.952], [7.394, 2.097, 5.82], [3.8, 10.243, 7.781], [9.648, 1.552, 13.385], [7.485, 3.846, 7.869], [7.354, 5.744, 9.838], [7.238, 3.66, 6.256], [0.405, 1.994, 7.036], [4.992, 1.249, 14.926], [4.471, 3.158, 13.009], [1.698, 5.361, 8.022], [1.364, 6.062, 16.03], [2.68, 9.256, 8.403], [0.849, 2.562, 10.623], [2.433, 9.765, 11.514], [6.669, 1.904, 12.869], [7.784, 0.582, 7.882], [1.443, 4.853, 6.492], [3.001, 4.612, 5.981], [3.105, 3.838, 10.7], [8.394, 4.509, 5.477], [8.338, 4.94, 8.727], [3.43, 1.327, 7.676], [1.965, 6.646, 8.962], [0.536, 7.417, 9.018], [4.187, 7.25, 12.636], [4.382, 4.26, 8.28], [9.388, 4.2, 9.73], [0.031, 8.687, 8.148], [7.431, 8.528, 7.724], [2.522, 9.741, 9.908], [0.836, 9.94, 11.758], [3.027, 6.112, 12.865], [0.649, 3.451, 6.399], [0.347, 5.81, 5.688], [7.422, 9.791, 10.284], [4.195, 2.248, 6.588], [9.213, 5.822, 6.004], [9.158, 5.789, 7.63], [5.856, 3.191, 12.191], [9.852, 1.128, 6.156], [0.933, 4.737, 12.031], [6.532, 1.396, 14.444], [8.248, 0.815, 6.328], [3.086, 7.684, 8.343], [8.273, 8.459, 6.309], [10.147, 2.132, 8.431], [1.643, 6.223, 12.011], [4.261, 3.336, 9.662], [3.798, 1.894, 9.148], [4.081, 7.671, 15.666], [8.561, 10.128, 17.167], [5.414, 6.745, 11.671], [9.28, 1.027, 22.257], [5.356, 9.864, 22.958], [2.628, 8.963, 20.289], [4.082, 2.721, 24.155], [5.555, 6.185, 22.645], [5.487, 9.689, 20.958], [9.676, 7.888, 21.766], [2.215, 4.326, 20.444], [9.4, 9.269, 13.624], [10.242, 2.421, 15.672], [3.398, 0.692, 18.872], [2.975, 7.747, 23.902], [6.12, 1.601, 17.971], [1.188, 4.397, 22.462], [5.449, 2.651, 22.615], [7.909, 0.985, 23.793], [0.518, 6.394, 22.445], [7.412, 2.424, 15.359], [5.259, 2.136, 20.391], [9.672, 10.467, 18.819], [2.735, 4.4, 23.764], [3.536, 9.702, 24.35], [9.157, 3.804, 21.861], [7.256, 7.217, 18.342], [0.117, 2.596, 22.722], [2.556, 0.525, 20.621], [6.155, 8.133, 23.447], [7.004, 5.972, 24.142], [3.942, 4.304, 22.119], [6.47, 4.37, 22.238], [3.952, 9.226, 16.166], [8.869, 9.506, 23.755], [1.281, 8.342, 22.992], [4.376, 2.593, 18.49], [1.946, 2.403, 21.06], [4.506, 8.216, 19.974], [8.88, 3.86, 19.717], [8.13, 7.606, 23.316], [3.529, 7.166, 18.55], [9.278, 2.654, 24.275], [8.104, 7.659, 15.608], [1.604, 2.73, 24.327], [1.706, 6.156, 24.206], [1.259, 0.738, 22.787], [5.343, 6.438, 20.28], [8.371, 7.608, 20.0], [5.216, 3.945, 17.229], [1.532, 9.13, 17.543], [10.367, 9.835, 22.194], [4.009, 7.774, 22.244], [8.196, 9.696, 20.178], [0.796, 3.059, 17.314], [6.293, 0.042, 24.533], [5.571, 5.719, 18.269], [7.374, 6.936, 21.643], [7.194, 5.226, 16.68], [3.295, 8.468, 12.017], [1.58, 7.663, 18.878], [7.179, 3.242, 17.136], [9.23, 5.817, 19.616], [8.041, 4.298, 23.64], [0.563, 10.483, 20.403], [6.572, 0.923, 22.228], [1.488, 6.262, 20.642], [8.496, 1.674, 19.41], [6.803, 2.737, 24.123], [9.434, 6.03, 23.652], [3.959, 0.925, 22.279], [4.16, 6.013, 24.164], [2.568, 0.141, 16.909], [2.835, 1.121, 23.926], [0.638, 3.717, 19.279], [5.761, 9.432, 18.572], [8.0, 6.877, 12.225], [9.317, 7.127, 13.719], [8.91, 1.711, 10.692], [5.26, 7.048, 16.613], [9.576, 0.355, 15.127], [1.043, 6.085, 17.642], [0.117, 6.904, 15.439], [9.181, 3.79, 17.624], [3.739, 4.373, 19.237], [3.366, 1.579, 13.77], [7.004, 4.251, 19.131], [10.422, 3.467, 13.996], [9.312, 5.034, 14.086], [6.577, 0.601, 19.79], [2.023, 0.684, 15.091], [9.224, 10.345, 11.627], [6.669, 9.006, 16.632], [1.198, 4.471, 15.646], [0.501, 7.169, 12.581], [6.755, 4.554, 12.239], [10.014, 8.302, 18.95], [0.518, 1.066, 17.712], [8.951, 6.208, 17.044]]}, "structure_after_r2SCAN": {"cell_angstrom": [10.5, 10.5, 30.0], "elements": "O O O Si O O O Si Si Si O O O O Si O O O O O O O O O O Si Si O O O Si Si O Si O O Si O O O Si Si Si O Si O O Si O O O O O O O O Si O Si O O Si Si O Si O Si Si O Si O O O Hf O O Hf O O Hf O O O Hf O O Hf Hf Hf O O Hf Hf O O O Hf Hf O O O O O O O Hf O Hf Hf Hf O O O O O O O Hf O O Hf O O Hf O Hf O O O Hf Hf O Hf O O O O O O O O Hf Hf O O O Zr O O Ce O O O O Zr O Zr O Zr O Ce Ce O O O O O Ce", "tags": "100111011010110110000010100110101110001000001010011100100010110000110111221221111112122221112211212222122111121212221111221121111111212112222121111111111111111111111111", "positions_angstrom": [[4.961, 7.745, 13.966], [8.244, 7.063, 5.467], [1.873, 1.411, 7.286], [1.906, 3.432, 11.533], [3.474, 0.542, 12.071], [2.308, 6.306, 10.461], [1.326, 9.439, 7.556], [6.975, 6.032, 11.372], [9.933, 2.717, 9.885], [7.905, 9.722, 8.763], [3.158, 6.769, 15.565], [9.821, 8.393, 6.745], [7.557, 10.534, 14.643], [1.936, 2.72, 13.0], [4.308, 3.884, 6.676], [3.181, 2.475, 16.939], [5.675, 3.118, 10.481], [9.495, 9.501, 9.092], [7.973, 9.884, 5.552], [5.726, 4.216, 5.952], [7.394, 2.097, 5.82], [3.8, 10.243, 7.781], [9.805, 1.61, 13.314], [7.485, 3.846, 7.869], [7.382, 5.796, 9.777], [7.238, 3.66, 6.256], [0.405, 1.994, 7.036], [5.25, 1.25, 14.806], [4.639, 3.215, 12.951], [1.698, 5.361, 8.022], [1.721, 6.135, 15.834], [2.68, 9.256, 8.403], [0.884, 2.656, 10.593], [2.537, 9.841, 11.499], [6.826, 1.926, 12.729], [7.784, 0.582, 7.882], [1.443, 4.853, 6.492], [3.001, 4.612, 5.981], [3.199, 3.845, 10.704], [8.394, 4.509, 5.477], [8.338, 4.94, 8.727], [3.43, 1.327, 7.676], [1.965, 6.646, 8.962], [0.536, 7.417, 9.018], [4.321, 7.315, 12.532], [4.382, 4.26, 8.28], [9.396, 4.228, 9.74], [0.031, 8.687, 8.148], [7.431, 8.528, 7.724], [2.48, 9.757, 9.896], [0.978, 10.085, 11.857], [3.172, 6.177, 12.828], [0.649, 3.451, 6.399], [0.347, 5.81, 5.688], [7.436, 9.79, 10.288], [4.195, 2.248, 6.588], [9.213, 5.822, 6.004], [9.158, 5.789, 7.63], [6.001, 3.221, 12.094], [9.852, 1.128, 6.156], [1.079, 4.746, 12.108], [6.794, 1.439, 14.312], [8.248, 0.815, 6.328], [3.086, 7.684, 8.343], [8.273, 8.459, 6.309], [10.147, 2.132, 8.431], [1.785, 6.24, 11.983], [4.316, 3.326, 9.639], [3.798, 1.894, 9.148], [4.458, 7.711, 15.524], [9.09, 10.156, 16.914], [5.505, 6.786, 11.542], [9.766, 1.072, 22.042], [5.842, 9.909, 22.743], [3.09, 9.022, 20.091], [4.569, 2.766, 23.94], [6.042, 6.229, 22.43], [5.955, 9.734, 20.744], [10.158, 7.937, 21.55], [2.676, 4.368, 20.24], [9.546, 9.26, 13.47], [10.596, 2.414, 15.551], [3.821, 0.765, 18.659], [3.462, 7.792, 23.687], [6.566, 1.628, 17.754], [1.674, 4.442, 22.247], [5.936, 2.696, 22.4], [8.396, 1.029, 23.578], [1.004, 6.438, 22.23], [7.66, 2.537, 15.148], [5.715, 2.17, 20.164], [10.151, 10.511, 18.605], [3.222, 4.445, 23.55], [4.023, 9.747, 24.135], [9.646, 3.851, 21.64], [7.716, 7.284, 18.132], [0.604, 2.64, 22.507], [3.019, 0.572, 20.423], [6.641, 8.178, 23.232], [7.49, 6.017, 23.928], [4.428, 4.349, 21.904], [6.956, 4.415, 22.023], [4.343, 9.261, 16.026], [9.356, 9.55, 23.54], [1.768, 8.387, 22.777], [4.816, 2.635, 18.256], [2.398, 2.449, 20.854], [4.964, 8.264, 19.765], [9.351, 3.916, 19.518], [8.617, 7.651, 23.102], [3.968, 7.216, 18.353], [9.765, 2.699, 24.06], [8.45, 7.693, 15.427], [2.091, 2.775, 24.112], [2.192, 6.2, 23.991], [1.746, 0.783, 22.572], [5.825, 6.499, 20.059], [8.822, 7.66, 19.79], [5.679, 3.979, 17.035], [1.934, 9.187, 17.374], [10.853, 9.879, 21.979], [4.496, 7.819, 22.029], [8.652, 9.758, 19.945], [1.245, 3.105, 17.117], [6.78, 0.086, 24.318], [6.037, 5.761, 18.05], [7.864, 6.969, 21.436], [7.611, 5.267, 16.51], [3.389, 8.517, 11.958], [2.022, 7.709, 18.691], [7.634, 3.266, 16.96], [9.687, 5.872, 19.382], [8.528, 4.343, 23.425], [1.027, 10.538, 20.197], [7.059, 0.968, 22.014], [1.964, 6.304, 20.43], [8.951, 1.736, 19.145], [7.29, 2.782, 23.908], [9.92, 6.075, 23.438], [4.446, 0.97, 22.064], [4.647, 6.057, 23.949], [2.977, 0.183, 16.736], [3.321, 1.165, 23.711], [1.102, 3.775, 19.066], [6.188, 9.484, 18.361], [8.108, 6.899, 12.144], [9.476, 7.136, 13.591], [8.958, 1.741, 10.685], [5.688, 7.096, 16.402], [10.087, 0.303, 14.929], [1.426, 6.165, 17.451], [0.489, 7.001, 15.245], [9.636, 3.873, 17.414], [4.186, 4.396, 19.024], [3.599, 1.619, 13.672], [7.477, 4.298, 18.94], [10.58, 3.515, 13.913], [9.488, 5.1, 14.154], [7.032, 0.647, 19.578], [2.248, 0.621, 14.949], [9.275, 10.361, 11.551], [7.077, 9.07, 16.416], [1.501, 4.545, 15.457], [0.633, 7.225, 12.43], [6.87, 4.596, 12.158], [10.474, 8.362, 18.789], [1.012, 1.139, 17.573], [9.384, 6.212, 16.859]]}, "run_times": ["melt and quench of 2 cells with the learned potential PET-MAD, 64 runs (168 atoms): 3,961 to 6,236 s each on 4 vCPUs (AMD EPYC, Intel Xeon).", "r²SCAN relaxation, 126 runs (168 atoms): 419 to 7,261 s each on 16 vCPUs (AMD EPYC, Intel Xeon).", "HSE06 single point, 4 runs (168 atoms): 572 to 2,660 s each on 16 vCPUs (AMD EPYC, Intel Xeon).", "r²SCAN relaxation, with no result as it passed its time limit: 21,604 s on 16 vCPUs (AMD EPYC)."]}